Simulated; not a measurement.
{"formula": "MgTiRhIr", "space_group": "F-43m", "property": "optical response and colour of a metal", "method": {"name": "r²SCAN", "program": "dft", "known_error": "In our tests on 21 metals, its reflectance near 633 nm missed the measured one by 4 percentage points in the median, but by 19 to 28 in copper, TiN and AuAl₂, and in an earlier test by 38 in VN."}, "notes": ["The spectrum is that of independent particles, without local fields or spin–orbit coupling. The free electrons' damping isn't calculated, but taken as 0.1 eV. The transitions between bands are smeared by 0.1 eV, and their lifetimes, which would smooth peaks and dips, are left out.", "A reflectance is a flat surface's at normal incidence, and the colour is that of its mirror reflection in daylight. They and ε are means over polarisations. The film is free-standing and has that mean ε, and the sunlight is AM1.5G. The sphere is far smaller than the wavelength, and a value for a range is a mean over photon energy. The dip is the lowest clear local minimum from 390 to 750 nm, and its place is only rough.", "The lowest plasmon is taken as the first energy at which ε₁ rises through zero with an ε₂ under 2, or under 5 if that zero is sharp. The strongest peak of energy loss can lie far higher. Over 8 eV ε₁ often grazes zero, so the plasmon can be many eV wide, and another zero could have counted. Its energy hasn't been tested against measurement."], "values": {"unscreened_plasma_energy_of_free_electrons_eV": 1.72, "lowest_plasmon_eV": 16.54, "interband_onset_eV": null, "reflectance_percent": {"450 nm": 49, "550 nm": 50, "633 nm": 50, "650 nm": 50}, "permittivity_at_633_nm": {"ε1": 3.3, "ε2": 18}, "dip_in_reflectance": {"wavelength_nm": 390, "reflectance_percent": 47}, "interband_ε2": {"0.5 eV": 89, "0.75 eV": 68, "1 eV": 54, "1.25 eV": 44, "1.5 eV": 30, "2 eV": 19, "3 eV": 18, "5 eV": 10}, "colour_CIELAB": {"L*": 76, "a*": 1, "b*": 1, "C*": 1}, "sunlight_absorbed_by_an_opaque_piece_percent": 42, "daylight_through_a_10_nm_film_percent": 24, "absorption_of_a_small_sphere_in_water_um2_per_um3": {"400 to 700 nm": 12, "700 to 1350 nm": 4.4}, "mean_interband_ε2_from_800_to_2500_nm": 55}, "structure": {"cell": {"a": 6.149}, "sites": [["Mg", "4a", 0, 0, 0], ["Ti", "4b", 0.5, 0.5, 0.5], ["Rh", "4c", 0.25, 0.25, 0.25], ["Ir", "4d", 0.75, 0.75, 0.75]], "relaxed_in": "r²SCAN", "starting_structure": "a calculated one from the Alexandria database"}, "ground_state": {"method": "r²SCAN", "program": "dft", "energy_above_hull_meV_per_atom": 0, "magnetic_order": "none"}, "notes_on_the_results": {"notes": ["The mean ε₁ first rises through zero at 1.84 eV, but with an ε₂ of 19 that is too damped to count as a plasmon. The lowest zero that is sharp, or has little loss, is the plasmon at 16.54 eV.", "Up to 8 eV, the mean ε₂ of the transitions between bands has a local peak of 25 at 3.7 eV. It is already over 1 at 0.3 eV, the lowest energy that is looked at, so no onset is given. A clear window, in which it stays under 1 just above the plasmon, is looked for only where the plasmon lies under 5 eV.", "The absorption of a small sphere of it in water has no strong, clear peak between 0.5 and 5 eV, but rises to 51 μm² per μm³ by 5 eV. The sphere's plasmon needs ε₁ near −3.5 and a small ε₂."]}, "run_times": {"this_property": ["r²SCAN single point with independent-particle optics (4 atoms, 1,024 k-points, 63 bands, k·p interpolation between the k-points): 24 s on 4 vCPUs (AMD EPYC)."]}}